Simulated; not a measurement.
{"formula": "Eu2Co2O2SeS", "space_group": "P3m1", "property": "Bader charges", "method": {"name": "r²SCAN, with Bader's analysis of the density", "program": "our DFT code", "known_error": "In our tests on over 100 crystals, our DFT code's and VASP's mean charges of an element differed by 0.01 e in the median, and by about 0.3 e at most, in perchlorates, where our DFT code's match a calculation with all the electrons."}, "notes": ["Sites are numbered by element in the order of the structure's list, and are given only where an element's atoms differ by 0.05 e or more.", "A Bader charge is not an oxidation state: in a salt it's usually smaller, and in an alloy it also counts how the atoms share the space.", "Our own script averages the atoms' charges, and gives any maximum of the density on a bond between two like atoms of a non-metal or metalloid to those atoms.", "Electrons between the atoms, as in an electride, count as an atom's unless the density has a maximum there.", "The remaining notes are on the crystal's structure and ground state.", "r²SCAN can make the volume of a compound of divalent Eu 5% too small.", "r²SCAN can give a metal moments that are too large, or that the real one lacks, and can choose the wrong order.", "r²SCAN puts the magnetic metals Cr, Fe and Co too low in energy beside many of their compounds, so this crystal's energy above the hull may be too high."], "caution": "The crystal's structure or ground state is in some doubt; see the notes after the results.", "values": {"mean_charges_e": {"Eu": 1.67, "Co": 0.83, "O": -1.34, "Se": -1.1, "S": -1.22}, "charges_of_unlike_sites_e": {"Co1": 0.87, "Co2": 0.8}, "mean_basin_volumes_Å3": {"Eu": 18.0, "Co": 13.1, "O": 14.7, "Se": 27.5, "S": 24.5}}, "structure": {"cell": {"a": 3.908, "c": 10.864}, "sites": [["Eu", "1a", 0, 0, 0], ["Eu", "1b", "1/3", "2/3", 0.4848], ["Co", "1c", "2/3", "1/3", 0.2534], ["Co", "1c", "2/3", "1/3", 0.7668], ["O", "1c", "2/3", "1/3", 0.4265], ["O", "1c", "2/3", "1/3", 0.939], ["Se", "1a", 0, 0, 0.6869], ["S", "1b", "1/3", "2/3", 0.1896]], "relaxed_in": "r²SCAN", "starting_structure": "a calculated one from the Open Quantum Materials Database"}, "ground_state": {"method": "r²SCAN", "program": "our DFT code", "energy_above_hull_meV_per_atom": 7, "magnetic_order": "ferrimagnetic"}, "notes_on_the_results": {"notes": ["The remaining notes are on the crystal's structure and ground state.", "r²SCAN puts europium's filled 4f states too high, which often closes a gap, and then makes its magnetic order unreliable. In that functional the crystal's electrons nearly fill whole bands, so the real one may well be a semiconductor."]}, "run_times": {"this_property": ["Our DFT code, r²SCAN single point with Bader charges (8 atoms, 845 k-points, spin-polarised): 89 s on 16 vCPUs (Intel Xeon)."]}}